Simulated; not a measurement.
{"formula": "La2RuIn", "space_group": "Cmcm", "property": "Mössbauer parameters", "of": {"nucleus": "99Ru"}, "method": {"name": "r²SCAN", "program": "dft", "known_error": "In our tests its isomer shifts missed 11 measured ones by 0.06 mm/s on average, of a range of 1.9."}, "notes": ["The parameters are for atoms at rest. Velocities are for the γ ray of 89.4 keV. The coupling is eQVzz, for the excited level's tabulated quadrupole moment Q of +231 mb (Stone, IAEA, INDC(NDS)-0833, 2021).", "The isomer shift is against Ru metal, from the density at the nucleus by a straight line that is fitted to the measured shifts of 11 sites. Four of those are complex ions, which we calculated in salts of our own choice. We haven't compared this nucleus's calculated couplings with measured ones.", "Spin–orbit coupling is left out, which can move the gradients at and beside In. In our tests it moved some heavy elements' by next to nothing, and Bi's in Bi₂Se₃ by over half."], "values": {"sites": {"Ru": {"isomer_shift_mm_per_s": 0.23, "quadrupole_coupling_mm_per_s": -1.18, "Vzz_1e21_V_per_m2": -15.2, "asymmetry": 0.14, "Vzz_axis": "along b (towards a neighbouring In)"}}}, "structure": {"cell": {"a": 4.023, "b": 15.544, "c": 7.384}, "sites": [["La", "8f", 0, 0.1445, 0.0038], ["Ru", "4c", 0, 0.6841, 0.25], ["In", "4c", 0, 0.506, 0.25]], "relaxed_in": "r²SCAN", "starting_structure": "a calculated one from the Alexandria database"}, "ground_state": {"method": "r²SCAN", "program": "dft", "energy_above_hull_meV_per_atom": 74, "magnetic_order": "none"}, "notes_on_the_results": {"notes": ["By Löwdin's projections, Ru's d orbitals hold 7.57 electrons, and dxy + dx²−y² − (dxz + dyz)/2 − dz² is +0.07, with z along the axis of Vzz. These counts move charge from anions to cations, so they compare only between sites with like neighbours, and to about 0.03 electron. A positive imbalance makes Vzz more positive, but uneven p orbitals, which aren't counted, often outweigh it.", "The remaining notes are on the crystal's structure and ground state.", "Another structure of this formula, one built by analogy with a form of Ce₂RuAl, in space group P6_3cm, lies 49 meV per atom below the crystal."]}, "run_times": {"this_property": ["r²SCAN single point with electric field gradients, 2 runs (8 atoms): 12 s (800 k-points) and 28 s (1,764 k-points) on 16 vCPUs (Intel Xeon).", "r²SCAN single point (8 atoms, 400 k-points): 52 s on 4 vCPUs (Intel Xeon).", "Together these used 14 vCPU-minutes."]}}